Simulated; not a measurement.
{"formula": "YScIn2", "space_group": "Pmmm", "property": "magnetic ground state among collinear orders", "method": {"name": "r²SCAN", "program": "dft", "known_error": "On metals with no moment on V to Ni or in an f shell in our tests, it told rightly whether a magnet has a net moment or is an antiferromagnet in 4 of 7, gave moments to 7 of 18 that have no magnetic order, and made weak magnets' moments several times too large. Its competing phases and elements may have used any of our builds. Put on one zero, their energies agreed within 0.13 meV per atom in nine of ten, but about one magnetic run in fifty ended in another state."}, "notes": ["The moments are spins alone, and a site's is that within a sphere whose radius is about 0.4 of its atom's shortest bond.", "r²SCAN can give a metal moments that are too large, or that the real one lacks, and can choose the wrong order."], "caution": "Some of these results are doubtful; see the notes after them.", "structure": {"cell": {"a": 3.314, "b": 4.334, "c": 6.776}, "sites": [["Y", "1a", 0, 0, 0], ["Sc", "1c", 0, 0, 0.5], ["In", "2t", 0.5, 0.5, 0.2692]], "relaxed_in": "r²SCAN", "starting_structure": "a calculated one from the Alexandria database"}, "values": {"magnetic_order": "antiferromagnetic", "kind_of_order_is_decided_in_this_method": true, "net_moment_μB_per_formula_unit": 0.0, "site_moments_μB": {"Y": [0.27, -0.27], "Sc": [0.32, -0.32]}, "list_of_orders": [{"order": "the ground state's order (spins opposed in none of the Y–Y pairs at 3.29 Å, none of the Sc–Y pairs at 3.38 Å and all of the Y–Y pairs at 4.36 Å)", "energy_meV_per_magnetic_atom": -5.9}, {"order": "parallel spins", "energy_meV_per_magnetic_atom": 0}, {"order": "spins opposed in none of the Y–Y pairs at 3.29 Å, half of the Sc–Y pairs at 3.38 Å and all of the Y–Y pairs at 4.36 Å", "energy_meV_per_magnetic_atom": 3.8}, {"order": "Sc opposed to Y (spins opposed in none of the Y–Y pairs at 3.29 Å, all of the Sc–Y pairs at 3.38 Å and none of the Y–Y pairs at 4.36 Å) (0.2 μB on Sc)", "energy_meV_per_magnetic_atom": 5.1}, {"order": "spins opposed in all of the Y–Y pairs at 3.29 Å, none of the Sc–Y pairs at 3.38 Å and none of the Y–Y pairs at 4.36 Å (0.1 μB on Y)", "energy_meV_per_magnetic_atom": 17.5}]}, "ground_state": {"method": "r²SCAN", "program": "dft", "energy_above_hull_meV_per_atom": 15}, "notes_on_the_results": {"notes": ["By their coarse meshes of k-points, the list's energies can be several meV off.", "Learned potentials relaxed some other structures of this formula and put them higher, and DFT didn't calculate them, so one may still be lower.", "Spins are parallel out to 3.39 Å, and opposed in all of the Sc–Sc pairs at 4.33 Å and in all of the Y–Y pairs at 4.33 Å. The spins form alternating (010) layers, 4.3 Å apart.", "This is the lowest state found from 14 collinear starts. The list's distances and energies, per Y or Sc atom, are from rougher runs with fewer k-points, on the structure relaxed from parallel spins. With the two compared states relaxed and with the full k-points, this state lies 5.8 meV per Y or Sc atom below parallel spins. The list leaves out further states, from +8.0 up."]}}